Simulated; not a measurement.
{"formula": "BaAlSi4O3N5", "space_group": "Cmc2_1", "property": "relaxed structure and formation energy", "method": {"name": "r²SCAN", "program": "dft", "known_error": "On compounds other than oxides and halides in our tests, it missed measured formation enthalpies by 0.06 eV per atom and volumes by 1.6% on average. Its competing phases and elements may have used any of our builds. Put on one zero, their energies agreed within 0.13 meV per atom in nine of ten, but about one magnetic run in fifty ended in another state."}, "notes": ["A learned potential took the relaxation's first steps, and DFT finished it. No distortion of lower symmetry was looked for, except any that an order of spins or orbitals brings, so the crystal may be unstable against one.", "The hull is built from a list of measured and predicted phases of these elements, in the same method. Most of those were relaxed by a learned potential and then loosely by DFT, which in a few left the potential's cell as it was.", "A label such as Si1 counts that element's sites, in the structure's order.", "Our list of phases has no other structure of this formula, so none was compared.", "The gap in r²SCAN is typically 20 to 30% too narrow, by our tests."], "structure": {"cell": {"a": 5.631, "b": 13.701, "c": 9.377}, "sites": [["Ba", "4a", 0, 0.0274, 0], ["Al", "4a", 0, 0.4714, 0.2712], ["Si", "4a", 0, 0.2891, 0.0607], ["Si", "4a", 0, 0.2976, 0.5029], ["Si", "8b", 0.2488, 0.3279, 0.7826], ["O", "4a", 0, 0.4, 0.1165], ["O", "8b", 0.2471, 0.4468, 0.7622], ["N", "4a", 0, 0.1999, 0.3788], ["N", "4a", 0, 0.2908, 0.875], ["N", "4a", 0, 0.4076, 0.4349], ["N", "8b", 0.2484, 0.2235, 0.1139]], "relaxed_in": "r²SCAN", "before_relaxation": {"source": "a calculated one from the Open Quantum Materials Database", "space_group": "Cmc2_1", "cell": {"a": 5.649, "b": 13.642, "c": 9.407}, "sites": [["Ba", "4a", 0, 0.0254, 0], ["Al", "4a", 0, 0.4715, 0.2705], ["Si", "4a", 0, 0.2895, 0.0588], ["Si", "4a", 0, 0.2981, 0.5018], ["Si", "8b", 0.2489, 0.3272, 0.781], ["O", "4a", 0, 0.4017, 0.1138], ["O", "8b", 0.2492, 0.4474, 0.761], ["N", "4a", 0, 0.2003, 0.3775], ["N", "4a", 0, 0.2895, 0.8732], ["N", "4a", 0, 0.4093, 0.4354], ["N", "8b", 0.2491, 0.2245, 0.1127]]}}, "values": {"formation_energy_eV_per_atom": -2.015, "energy_above_hull_meV_per_atom": 40, "cohesive_energy_eV_per_atom": 6.07, "band_gap_eV": 3.66, "gap_is_direct": false, "least_direct_gap_eV": 3.71, "density_g_per_cm3": 3.62, "volume_Å3_per_atom": 12.92, "magnetic_order": "none", "dimensions_of_bonding": 3, "is_polar": true, "nearest_neighbours_Å": {"Si–O": 1.61, "Si–N": 1.64, "Al–O": 1.75, "Ba–O": 2.86}, "neighbours": {"Ba": "6 O (2 at 2.86, 2 at 2.87 and 2 at 3.49 Å) and 5 N (2 at 3.02, 2 at 3.21 and 1 at 3.32 Å) [1 more N at 3.79 Å]", "Al": "3 O (1 at 1.75 and 2 at 1.79 Å) and 1 N at 1.77 Å [AlO₃N tetrahedron, angles 102 to 116°]", "Si1 and Si3": "1 O at 1.61 to 1.64 Å and 3 N at 1.72 to 1.74 Å [SiON₃ tetrahedron, angles 107 to 113°]", "Si2": "4 N (1 at 1.64, 1 at 1.77 and 2 at 1.78 Å) [SiN₄ tetrahedron, angles 105 to 116°]", "O1": "1 Si at 1.61 Å, 1 Al at 1.75 Å (Si–O–Al 143°) and 2 Ba at 3.49 Å", "O2": "1 Si at 1.64 Å, 1 Al at 1.79 Å (Si–O–Al 128°) and 2 Ba at 2.86 and 2.87 Å", "N1 and N4": "3 Si at 1.72 to 1.78 Å and 1 Ba at 3.21 to 3.32 Å", "N2": "3 Si (2 at 1.72 and 1 at 1.74 Å)", "N3": "1 Si at 1.64 Å, 1 Al at 1.77 Å (Si–N–Al 143°) and 2 Ba at 3.02 Å"}, "shortest_distances_of_other_pairs_Å": {"Si–Si": 2.8, "Al–Si": 3.09, "Ba–Al": 3.54, "Ba–Si": 3.6}, "lowest_mixture_of_other_formulas": [{"formula": "BaAlSi5O2N7", "space_group": "P1", "share_of_atoms": 0.74, "formation_energy_eV_per_atom": -1.781, "structure_is_from": "the Materials Project"}, {"formula": "BaAl2Si2O8", "space_group": "P2_1/c", "share_of_atoms": 0.109, "formation_energy_eV_per_atom": -3.278, "structure_is_from": "the Materials Project"}, {"formula": "Ba3Si6O9N4", "space_group": "P3", "share_of_atoms": 0.092, "formation_energy_eV_per_atom": -2.638, "structure_is_from": "the Materials Project"}, {"formula": "BaAl2Si3O4N4", "space_group": "Cmc2_1", "share_of_atoms": 0.059, "formation_energy_eV_per_atom": -2.315, "structure_is_from": "the Materials Project"}], "energy_above_that_mixture_meV_per_atom": 40}, "measured": ["Measured: volume 13.17 Å³/atom (298 K, diffraction)."], "notes_on_the_results": {"notes": ["Through its 6 O and 5 N, Ba shares edges with 4 Ba, 4 Al and 7 Si, and corners with 3 Si. Through its 3 O and 1 N, Al shares edges with 4 Ba, and corners with 4 Si. Through its 1 O and 3 N, Si1 shares an edge with 1 Ba, and corners with 2 Ba, 1 Al and 6 Si (Si–N–Si 119 to 124°). Through its 4 N, Si2 shares edges with 2 Ba, and corners with 1 Ba, 1 Al and 6 Si (Si–N–Si 117 to 124°). Through its 1 O and 3 N, Si3 shares edges with 2 Ba, and corners with 1 Al and 6 Si (Si–N–Si 109 to 121°).", "The formation energy is relative to bcc Ba, fcc Al, diamond Si, O₂ molecules and N₂ molecules.", "The relaxed crystal is itself among the listed phases, one from the Materials Project, and the Materials Project or the COD lists a sample in its space group.", "No moments survive from a start with parallel spins.", "The band gap is indirect, from a point near k = (0.53, 0.02, 0) to Γ. The least direct gap lies at Γ. Here k is in the reciprocal axes of the conventional cell."]}, "run_times": {"relaxation_and_ground_state": ["The learned potential PET-MAD, first guess at the structure, which DFT may not use (28 atoms): 17 s on 4 vCPUs (Intel Xeon).", "r²SCAN single point, 2 runs (28 atoms): 12 s (120 k-points) and 15 s (45 k-points, spin-polarised) on 16 vCPUs (AMD EPYC).", "r²SCAN relaxation (28 atoms, 45 k-points, 5 steps): 16 s on 16 vCPUs (AMD EPYC).", "r²SCAN single point with band energies, 2 runs (28 atoms, 45 k-points): 12 s (bands at 17 k-points) and 23 s (bands at 63 k-points) on 16 vCPUs (AMD EPYC).", "Together these used 22 vCPU-minutes."]}}